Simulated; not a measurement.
{"formula": "Cs2Mo7O22", "space_group": "C2/c", "property": "effective masses", "method": {"name": "r²SCAN without spin–orbit coupling or phonons, as the bare bands' conductivity masses, averaged over each edge's carriers at 300 K", "program": "The DFT code and BoltzTraP2 26.3.1"}, "notes": ["A carrier's mass is the harmonic mean over directions.", "The distance to the next band is the least at one k-point, among the states within 0.1 eV of the edge.", "A density-of-states mass gives the effective density of states at 300 K, and can lie under the conductivity mass where a band isn't parabolic.", "Values are capped at 50 mₑ. A heavier mass is only rough, and the interpolation's noise can make it far too light.", "Coordinates of k are in the reciprocal axes of the conventional cell.", "The remaining notes are on the crystal's structure and ground state.", "In a wide-gap oxide of Ti, V, Nb, Ta, Mo or W, the gap in r²SCAN is typically 0 to 15% below the measured edge of absorption, by our tests."], "caution": "Some of these results are doubtful; see the notes after them.", "values": {"electron_mass_mₑ": 6.7, "electron_masses_by_direction_mₑ": {"along b": 3.1, "at 17° from the normal to the bc plane": 9.1, "at 17° from c": "over 50"}, "electron_density_of_states_mass_mₑ": 5.9, "effective_density_of_conduction_states_at_300_K_per_cm3": 3.6e+20, "conduction_bottom_at": "Γ", "distance_to_the_next_conduction_band_eV": 0.0, "hole_mass_mₑ": 5.2, "hole_masses_by_direction_mₑ": {"along b": 1.8, "at 19° from the normal to the bc plane": "over 50", "at 19° from c": "over 50"}, "hole_density_of_states_mass_mₑ": 7.3, "effective_density_of_valence_states_at_300_K_per_cm3": 4.9e+20, "valence_top_at": "near k = (0.7, 0, −0.29)", "distance_to_the_next_valence_band_eV": 0.0}, "structure": {"cell": {"a": 22.063, "b": 5.505, "c": 19.591, "beta": 124.51}, "sites": [["Cs", "8f", 0.1507, 0.1629, 0.1742], ["Mo", "4e", 0, 0.1237, 0.25], ["Mo", "8f", 0.0387, 0.2441, 0.9056], ["Mo", "8f", 0.1627, 0.357, 0.8618], ["Mo", "8f", 0.1906, 0.3142, 0.5268], ["O", "8f", 0.0153, 0.0194, 0.1677], ["O", "8f", 0.0216, 0.4751, 0.6423], ["O", "8f", 0.0374, 0.1938, 0.9904], ["O", "8f", 0.0759, 0.198, 0.8204], ["O", "8f", 0.0754, 0.3129, 0.3035], ["O", "8f", 0.1303, 0.0811, 0.4742], ["O", "8f", 0.1329, 0.4208, 0.9563], ["O", "8f", 0.1733, 0.394, 0.7827], ["O", "8f", 0.1913, 0.3439, 0.6141], ["O", "8f", 0.219, 0.3608, 0.4325], ["O", "8f", 0.226, 0.1301, 0.9194]], "relaxed_in": "r²SCAN", "starting_structure": "a measured one from the Crystallography Open Database"}, "ground_state": {"method": "r²SCAN", "program": "dft", "energy_above_hull_meV_per_atom": 4, "magnetic_order": "none"}, "notes_on_the_results": {"notes": ["Electrons, whose edge lies at Γ: 3.06 mₑ along b, 9.12 at 17° from the normal to the bc plane and 90 at 17° from c, with a harmonic mean of 6.70. Their density-of-states mass, with all bands and valleys, is 5.89 mₑ. At the edge's own wavevector, the next band lies 0.06 eV higher. Among the states within 0.1 eV of the edge, that vertical distance falls to zero.", "The valence band comes within 0.02 eV of its top at Γ too.", "Holes, whose edge lies at a point near k = (0.7, 0, −0.29): 1.79 mₑ along b, 70 at 19° from the normal to the bc plane and 210 at 19° from c, with a harmonic mean of 5.19. Their band comes within 0.02 eV of that edge at Γ, where the gap counts as direct. Their density-of-states mass, with all bands and valleys, is 7.28 mₑ. At the edge's own wavevector, the next band lies 0.01 eV lower. Among the states within 0.1 eV of the edge, that vertical distance falls to zero."], "on_the_method": {"known_error": "We have no test on bands as narrow as its electrons' and holes', whose masses depend strongly on the functional, and whose real carriers often hop as small polarons."}}, "run_times": {"this_property": ["r²SCAN single point with band energies, 6 runs (62 atoms, 16 k-points): from 16 s (bands at 1 k-point) to 3.7 min (bands at 320 k-points) on 16 vCPUs (Intel Xeon), summing to 8.8 min.", "BoltzTraP2, band interpolation and Boltzmann transport (62 atoms, 19 bands, 93 irreducible k-points): 4 s on 4 vCPUs (AMD EPYC).", "Together these used 2.4 vCPU-hours."]}}